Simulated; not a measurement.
{"formula": "Y2Pd2Ge", "space_group": "C2/c", "property": "electric field gradients and quadrupole couplings", "method": {"name": "r²SCAN", "program": "our DFT code", "known_error": "In our tests on 74 crystals, 83 quadrupole couplings of various elements lay typically 10% from the measured ones, and within 25% four times in five, though small ones can be far off."}, "notes": ["The gradients are for atoms at rest. Vzz is the tensor's principal value of largest size. A coupling is the size of eQVzz/h, for the isotope's tabulated quadrupole moment Q (Stone, IAEA, INDC(NDS)-0833, 2021).", "The gradient at Pd is what is left of large parts that cancel. In our repeats of gradients over 0.3 × 10²¹ V/m² that passed our other checks, our DFT code's and VASP's sizes differed by over a quarter at 3 of 36 sites of Pd and 12 of 55 of Pt."], "caution": "Some of these results are doubtful; see the notes after them.", "values": {"sites": {"Y": {"Vzz_1e21_V_per_m2": -4.78, "asymmetry": 0.28}, "Pd": {"Vzz_1e21_V_per_m2": 16.0, "asymmetry": 0.39, "isotope": "105Pd", "quadrupole_coupling_size_MHz": 256, "highest_NQR_line_MHz": 74.5}, "Ge": {"Vzz_1e21_V_per_m2": -4.2, "asymmetry": 0.52, "Vzz_axis": "at 57° to its shortest bond (to Pd)", "isotope": "73Ge", "quadrupole_coupling_size_MHz": 19.9, "highest_NQR_line_MHz": 3.25}}}, "structure": {"cell": {"a": 9.511, "b": 6.022, "c": 7.522, "beta": 109.77}, "sites": [["Y", "8f", 0.1619, 0.1159, 0.1572], ["Pd", "8f", 0.1159, 0.3756, 0.4703], ["Ge", "4e", 0, 0.7158, 0.25]], "relaxed_in": "r²SCAN", "starting_structure": "a calculated one from the Alexandria database"}, "ground_state": {"method": "r²SCAN", "program": "our DFT code", "energy_above_hull_meV_per_atom": 64, "magnetic_order": "none"}, "notes_on_the_results": {"notes": ["By Löwdin's projections, Ge's p orbital along the axis of Vzz holds 1.15 electrons, and the two across it 1.07 each on average. These counts move charge from anions to cations, so they compare only between sites with like neighbours, and to about 0.03 electron. In our tests an imbalance of under 0.2 electron followed the gradient poorly.", "At Y and Pd, a coarser mesh of k-points may change the gradient by up to a quarter, or by 0.04 × 10²¹ V/m² where it is small."]}, "run_times": {"this_property": ["Our DFT code, r²SCAN single point with electric field gradients, 2 runs (10 atoms): 22 s (980 k-points) and 33 s (1,944 k-points) on 16 vCPUs (AMD EPYC).", "Our DFT code, r²SCAN single point (10 atoms, 432 k-points): 20 s on 16 vCPUs (AMD EPYC).", "Together these used 20 vCPU-minutes."]}}